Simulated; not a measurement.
{"fragment": "HfCp2Cl2", "formula": "HfC10H10Cl2", "abbreviations": {"Cp": "cyclopentadienyl, C5H5"}, "face": "HfSi(210)", "about": "Part of a network of reactions for the thermal atomic layer deposition of HfSi on itself. The slab was cut from the crystal at rev-vdW-DF2's lattice (a = 6.878, b = 3.778, c = 5.234 Å), and is 6.0 Å thick, with its lowest 42% of atoms held and Si outermost. In rev-vdW-DF2 it had the lowest surface energy of 39 endings of 9 low-index faces that aren't polar, each in its smallest cell, at chemical potentials midway between those of the film's equilibria with its two neighbouring solids. In rev-vdW-DF2's tests of this slab with Cl, CO and an adatom, a finer k-mesh than the energies' moved an energy of adsorption by up to 0.004 eV (0.2%), a wider cell (where the site was the same) by 0.009 eV (0.5%), and more held layers by 0.07 eV (4.1%), where the percentages are of those energies' mean size.", "method": "Plane-wave PAW DFT. rev-vdW-DF2 made the structures and vibrations, from starts that learned potentials proposed, and r²SCAN+rVV10, optB88-vdW and RPBE are single points on those structures. optB88-vdW is close kin to rev-vdW-DF2, so their agreement shows little, and RPBE has no dispersion, so it binds large fragments too weakly. A star marks what is adsorbed. Each fragment is alone in its cell on a clean face, where a film that grows is crowded and rough. Energies are electronic, with no zero-point energy unless they say so. The slab is Hf48Si48, with its lowest 40 atoms held, in a cell of 2.14 nm² by 25 Å, with a dipole correction. Its k-mesh is 2×2 shifted for structures and 2×2 shifted for energies, which are extrapolated from a Gaussian smearing of 0.2 eV. Each energy had a search for lower electronic states. rev-vdW-DF2's also tested for a magnet, and the other methods have spin only where it found one. Free molecules and solids were relaxed in rev-vdW-DF2 too, in cells and meshes of their own, and each method has one cutoff for them and the slab. Atoms count as bonded within 1.22 times the sum of their covalent radii plus 0.1 Å, and hollows of different stacking aren't told apart. Wavenumbers are with the slab held still, so by the reduced mass the stretch of a bond to one of its atoms is too low, by up to about half where that atom is much the lighter.", "search": "The learned potential PET-MAD relaxed 112 starts, which were made by bringing the free molecule down onto the face, and as that could put its centre on the slab, 72 more that were docked. It then tried 96 changes to the lowest. Another learned potential relaxed 144 more starts. DFT relaxed 3 of the proposed structures.", "known_errors": ["Against 9 binding energies of H, O and small molecules on Ru, Rh and Ir, derived from measurements, the mean absolute error was 0.33 eV (29% of the mean size) in rev-vdW-DF2, 0.49 (43%) in r²SCAN+rVV10, 0.33 (29%) in optB88-vdW and 0.29 (25%) in RPBE. In rev-vdW-DF2, all of them were too strong. RPBE's error is mostly that of NH₃ and two alkanes, which it binds too weakly or not at all. In rev-vdW-DF2, 7 differences between them of over 0.2 eV (0.61 on average) were 25% off, and 100% had the right sign. So rev-vdW-DF2 missed our pass mark (0.2 eV and 25%, with differences under 50% off and 85% right in sign). Trends between faces are barely tested. No measured case had a halogen, a precursor or a large ligand, or was on Mo or a compound.", "In all 26 whole reactions that were checked against tabulated enthalpies (of metal halides, carbonyls and RuO₄), all four methods put the way from the gaseous precursor to the film too far uphill, by a mean 1.6 to 1.9 eV a molecule (47% to 57% of the mean size). Their spread doesn't show this error, and how it's shared among the steps is unknown.", "A random 75 early fragments were searched again, about three times as hard and from another seed. In rev-vdW-DF2 that found a state over 0.1 eV lower (3% of a mean formation energy) in 6 of them, by at most 0.8 eV. The larger ones among them had had about 50 to 65 starts on PET-MAD, where later ones have 112."], "first_starts_that_became_something_else_on_PET-MAD": {"HfCp2Cl* + Cl*": 1}, "adsorption_energy_eV": {"reaction": "HfCp2Cl2(g) → HfCp2Cl2*", "rev-vdW-DF2": -1.95, "r²SCAN+rVV10": -2.09, "optB88-vdW": -2.07, "RPBE": -0.21, "range": "1.88 eV, 119% of their mean size (0.14 eV without RPBE)", "signs": "agree"}, "formation_energy_eV": {"reaction": "Hf(solid) + 10 CH4(g) + 2 HCl(g) → HfCp2Cl2* + 16 H2(g)", "rev-vdW-DF2": 4.77, "r²SCAN+rVV10": 5.72, "optB88-vdW": 4.42, "RPBE": 8.26, "range": "3.84 eV, 66% of their mean size (1.30 eV without RPBE)", "signs": "agree"}, "desorption": {"about": "Whole, by detailed balance with an ideal gas, assuming that every collision sticks with no barrier, on 15 sites a nm². It may react sooner. The adsorbate's atoms vibrate harmonically on a rigid slab, with imaginary modes and those under 50 cm⁻¹ raised to that, which understates the entropy of what is loosely bound.", "°C": [200, 300, 400], "rev-vdW-DF2_zero_point_change_on_adsorbing_eV": 0.02, "free_energy_of_adsorption_at_10_Pa_eV": {"rev-vdW-DF2": [-0.53, -0.24, 0.04], "r²SCAN+rVV10": [-0.67, -0.38, -0.1], "optB88-vdW": [-0.64, -0.36, -0.08]}, "log10_rate_constant_per_s": {"rev-vdW-DF2": [-2.0, 1.5, 3.8], "r²SCAN+rVV10": [-3.5, 0.2, 2.8], "optB88-vdW": [-3.2, 0.4, 3.0], "range": [1.5, 1.3, 1.0]}, "unbound_at_this_structure_or_too_weakly_bound_for_a_rate_in": ["RPBE"]}, "in_rev-vdW-DF2": {"bonded": "Hf to 1 Si; Cl to 1 Hf (×2)", "bonds_to_the_slab_Å": {"Hf1–Si(s)": [2.92], "Cl22–Hf(s)": [2.53], "Cl23–Hf(s)": [2.53]}, "own_bonds_Å": {"Hf1–C2": 2.5, "Hf1–C4": 2.52, "C2–C4": 1.42, "Hf1–C6": 2.53, "C4–C6": 1.41, "Hf1–C8": 2.52, "C6–C8": 1.42, "Hf1–C10": 2.52, "C2–C10": 1.42, "C8–C10": 1.41, "Hf1–C12": 2.55, "Hf1–C14": 2.54, "C12–C14": 1.41, "Hf1–C16": 2.49, "C14–C16": 1.42, "Hf1–C18": 2.54, "C16–C18": 1.42, "Hf1–C20": 2.55, "C12–C20": 1.43, "C18–C20": 1.41, "Hf1–Cl22": 2.68, "Hf1–Cl23": 2.69}, "bader_charge_e": -0.23, "bader_charges_e": {"Hf1": 2.0, "C2": -0.16, "C4": -0.14, "C6": -0.15, "C8": -0.14, "C10": -0.14, "C12": -0.13, "C14": -0.14, "C16": -0.17, "C18": -0.13, "C20": -0.17, "Cl22": -0.69, "Cl23": -0.69}, "work_function_eV": {"clean": 4.4, "with_it": 3.68}, "d_band_centre_of_the_bonded_atoms_when_clean_eV": 1.36, "largest_move_of_a_slab_atom_Å": 0.15, "wavenumbers_cm-1": "29 37 42 48 55 64 74 122 151 156 163 174 177 234 240 248 264 273 278 284 303 585 599 599 600 803 805 808 812 820 827 832 833 833 841 897 902 907 913 1004 1005 1011 1012 1049 1052 1056 1061 1128 1130 1246 1246 1360 1362 1368 1371 1424 1425 1436 1437 3077 3098 3109 3130 3142 3145 3153 3156 3167 3172", "poses_and_their_eV_above_it_on_the_structures_mesh": [["Hf to 1 Si; Cl to 1 Hf (×2)", 0.0], ["Cl to 1 Hf (×2)", 0.54]], "structure_Å": "Hf1 0.00 0.00 2.90; C2 1.05 -1.79 4.28; H3 0.41 -2.60 4.64; C4 1.78 -1.78 3.06; H5 1.78 -2.57 2.32; C6 2.46 -0.55 2.98; H7 3.07 -0.21 2.14; C8 2.18 0.20 4.15; H9 2.56 1.19 4.39; C10 1.32 -0.58 4.97; H11 0.96 -0.30 5.95; C12 -2.31 -0.15 3.97; H13 -2.78 -1.12 4.09; C14 -1.47 0.49 4.90; H15 -1.21 0.10 5.88; C16 -1.05 1.73 4.35; H17 -0.39 2.46 4.82; C18 -1.69 1.88 3.09; H19 -1.59 2.72 2.41; C20 -2.45 0.71 2.84; H21 -3.04 0.51 1.95; Cl22 1.19 2.31 2.24; Cl23 -1.21 -2.30 2.23; Si(s) 0.36 -0.18 0.00; Hf(s) 1.21 2.45 -0.29; Hf(s) -1.42 -2.15 -0.29"}, "run_times": ["a search for a fragment's poses with the learned potential PET-MAD (119 atoms): 1,873 s on 16 vCPUs (AMD EPYC).", "relaxations with a learned potential, and not DFT (119 atoms): 34 s on one shared H100.", "rev-vdW-DF2 relaxation of a slab, 4 runs (96 to 119 atoms): 89 to 2,053 s each on 16 vCPUs (AMD EPYC, Intel Xeon).", "rev-vdW-DF2 single point on a slab, with a search for lower electronic states, 3 runs (96 to 119 atoms): 130 to 425 s each on 16 vCPUs (AMD EPYC, Intel Xeon).", "r²SCAN+rVV10 single point on a slab, with a search for lower electronic states, 2 runs (96 to 119 atoms): 248 to 327 s each on 16 vCPUs (AMD EPYC, Intel Xeon).", "optB88-vdW single point on a slab, with a search for lower electronic states, 2 runs (96 to 119 atoms): 135 to 138 s each on 16 vCPUs (Intel Xeon).", "RPBE single point on a slab, with a search for lower electronic states, 2 runs (96 to 119 atoms): 66 to 92 s each on 16 vCPUs (AMD EPYC).", "rev-vdW-DF2 force constants of an adsorbate by finite differences in the DFT code, 4 runs (119 atoms): 1,946 to 6,259 s each on 16 vCPUs (AMD EPYC, Intel Xeon)."]}